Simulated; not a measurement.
{"formula": "RbBiS2", "space_group": "R3m", "property": "refractive index and optical absorption", "method": {"name": "r²SCAN with spin–orbit coupling, by independent particles, with the shift that would give HSE06's gap without the coupling, and without excitons, local fields or phonons", "program": "dft", "known_error": "In our tests it missed 15 measured gaps of compounds of Tl, Pb or Bi by 0.4 eV on average, mostly too low, and eight refractive indices were 4% too high."}, "notes": ["Each transition is smeared by 0.1 eV, which limits how well an onset is placed.", "The remaining notes are on the crystal's structure and ground state.", "Without spin–orbit coupling, the gap in r²SCAN+rVV10 of a compound of Pb, Bi or Po can be far wider than the real one, as it is in PbTe and Bi₂Te₃.", "With spin–orbit coupling a gap in r²SCAN+rVV10 is usually too narrow, so it needn't be nearer the real one than the gap without."], "caution": "Some of these results are doubtful; see the notes after them.", "structure": {"cell": {"a": 4.111, "c": 23.306}, "sites": [["Rb", "3a", 0, 0, 0], ["Bi", "3a", 0, 0, 0.1684], ["S", "3a", 0, 0, 0.5692], ["S", "3a", 0, 0, 0.7674]], "relaxed_in": "r²SCAN+rVV10", "starting_structure": "a calculated one from the Alexandria database"}, "values": {"refractive_index_at_long_wavelengths": 2.83, "electronic_permittivity": 8.03, "refractive_index_at_589_nm": 3.52, "refractive_index_at_589_nm_by_polarisation": {"across c": 3.73, "along c": 3.06}, "birefringence_at_long_wavelengths": 0.272, "birefringence_at_589_nm": 0.662, "abbe_number": null, "onset_of_direct_absorption_at_1_per_μm_eV": 1.93, "onset_above_band_gap_eV": 0.41, "onset_of_direct_absorption_at_10_per_μm_eV": 2.28, "direct_absorption_at_589_nm_per_μm": 3.6, "efficiency_of_an_ideal_solar_cell_0.5_μm_thick_by_direct_absorption_percent": 18.2}, "ground_state": {"method": "r²SCAN+rVV10", "program": "dft", "energy_above_hull_meV_per_atom": 16, "magnetic_order": "none"}, "notes_on_the_results": {"notes": ["Every transition is moved up by 0.35 eV, which without the coupling would make the least direct gap 2.37 eV, as in HSE06. The coupling narrows r²SCAN's least direct gap by 0.50 eV, to 1.52 eV, which the shift makes 1.87 eV. It narrows r²SCAN's band gap by 0.50 eV, and the same change turns the 2.02 eV in HSE06 into 1.52 eV.", "The absorption at 589 nm is rough: near that height above the edge, a sum on this k-mesh without the coupling is up to 20% off the converged absorption. The absorption that is given below without the coupling is the converged one.", "The polarisations' onsets lie close together: their spread, from where one reaches 1 per μm to where all do, is 0.01 eV.", "Up to 9 eV, the mean ε₂, smoothed by 0.1 eV, has peaks of 11 at 3.5 eV and 10 at 4.5 eV.", "Light of 589 nm lies above the direct gap, so the index there is the real part of a complex one, which we haven't tested and which can change fast with the wavelength. The mean index rises by 0.2351 from 656 to 486 nm, for an Abbe number of 10.7, which doesn't count, since the crystal absorbs at or near those wavelengths.", "Sunlight (AM1.5G) offers 28.3 mA/cm² above the band gap of 1.52 eV, of which a film 500 nm thick on a mirror, with no reflection at its front, absorbs 16.4 by direct transitions. With only the radiative loss of a perfect absorber with that gap, a film's efficiency would be 18.2%. With so indirect a gap a real film also absorbs with a phonon's help, as silicon does, and could be far more efficient.", "Without the coupling, by the same functional and shift, absorption would reach 1 per μm at 2.67 eV, which is 0.65 eV above its band gap of 2.02 eV; the spread between polarisations would be 0.31 eV; the index at 589 nm would be 3.01; a film's efficiency would be 8.3%.", "The remaining notes are on the crystal's structure and ground state.", "The crystal lies 16 meV per atom above another structure of this formula, one from the Materials Project in space group R-3m."]}, "run_times": {"this_property": ["r²SCAN single point, 2 runs (4 atoms): 8 s (100 k-points) and 8 s (392 k-points) on 4 vCPUs (Intel Xeon).", "r²SCAN single point with band energies, 2 runs (4 atoms, 100 k-points): 9 s (bands at 41 k-points) and 10 s (bands at 69 k-points) on 4 vCPUs (Intel Xeon).", "HSE06 single point with band energies (4 atoms, 100 k-points, bands at 4 k-points): 9 s on 16 vCPUs (Intel Xeon).", "r²SCAN+SOC single point with band energies (4 atoms, 100 k-points, with a search for the band edges over many further k-points): 6 s on 16 vCPUs (Intel Xeon).", "r²SCAN+SOC single point with independent-particle optics (4 atoms, 256 k-points, 32,000-point k-mesh for the optics, 78 bands): 6.8 min on 16 vCPUs (Intel Xeon).", "r²SCAN single point with independent-particle optics (4 atoms, 256 k-points, 32,000-point k-mesh for the optics, 39 bands): 2.5 min on 16 vCPUs (Intel Xeon).", "r²SCAN single point with independent-particle optics (4 atoms, 196 k-points, 39 bands, k·p interpolation between the k-points): 17 s on 4 vCPUs (Intel Xeon).", "Together these used 2.6 vCPU-hours."]}}